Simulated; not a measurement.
{"formula": "CoSb3", "space_group": "Im-3", "property": "the electronic and static permittivities, Born charges and optical vibrations at Γ", "method": {"name": "the dielectric response, starting from the crystal as relaxed in PBE0", "program": "our DFT code", "as_run": ["Our DFT code calculated the response to a field and the vibrations at Γ by perturbation theory in PBE0, for the relaxed crystal. The force constants come from a coarser k-mesh than usual, and are corrected by the change that r²SCAN shows between the two."], "in_general": "Perturbation theory gives the electronic permittivity and, except in most magnets, the Born charges. Where it can't take the ground state's functional, another stands in. Harmonic vibrations give the ions' part. Against measurements, r²SCAN's electronic permittivity was typically 5% off (HSE06's 2%), at worst 31% high or 66% low, and the top frequency 3%. Across 120 crystals, r²SCAN's static permittivity was typically 4% off below 20, and 21% above. Our DFT code gives the electrons' response and force constants. A repeat uses VASP. Our own scripts take slopes where runs give only forces or Berry phases, impose symmetry and sum rules, find the modes, and apply Gonze and Lee's formulas."}, "notes": ["Our DFT code calculated the response to a field and the vibrations at Γ by perturbation theory in PBE0, for the relaxed crystal. The force constants come from a coarser k-mesh than usual, and are corrected by the change that r²SCAN shows between the two."], "caution": "Some of these results are doubtful; see the notes after them.", "values": {"electronic_permittivity": null, "static_permittivity": null, "refractive_index": null, "birefringence": null, "lowest_optical_vibration_at_Γ_in_cm⁻¹": null, "highest_vibration_at_Γ_without_the_longitudinal_shift_in_cm⁻¹": null, "highest_vibration_at_Γ_with_the_longitudinal_shift_in_cm⁻¹": null}, "structure": {"cell": {"a": 9.003}, "sites": [["Co", "8c", 0.25, 0.25, 0.25], ["Sb", "24g", 0, 0.1578, 0.3354]], "relaxed_in": "PBE0", "starting_structure": "a measured one from the Crystallography Open Database"}, "notes_on_the_results": {"notes": ["This tool's values are printed only as calculated, and are too unsure to count as results. The response to a field didn't converge with the k-points of our usual mesh, and no finer one was run.", "Electronic permittivity ε∞, with the ions held: 18.85. Well below the gap and above the vibrations, the mean gives a refractive index of 4.342.", "Born charges in e, as means over directions: Co −4.97 (principal values −5.29, −5.29 and −4.32), Sb +1.66 (principal values +1.08, +1.40 and +2.49).", "Static permittivity, with the ions free and the cell held: 23.9. Of the 5.04 that the ions add to the mean, 1.69 comes from the vibration at 258 cm⁻¹ (kinetic energy 87% Co and 13% Sb), 1.51 from that at 125 cm⁻¹ (90% Sb) and 1.15 from that at 285 cm⁻¹ (84% Co and 16% Sb). The polar vibrations' mean frequency, weighted by what each adds and taken over inverse squares, is 184 cm⁻¹.", "Optical vibrations at Γ, without the longitudinal shift, run from 86 to 285 cm⁻¹, and number 45. The lowest one's kinetic energy is 98% Sb, and the highest one's 84% Co and 16% Sb. With the field that a long polar wave brings, the highest frequency in any direction is 299 cm⁻¹."], "on_the_method": {"caveats": ["This tool's values are printed only as calculated, and are too unsure to count as results."]}}, "run_times": {"this_calculation": ["Our DFT code, PBE0 DFPT Γ-point phonons with their ground state (16 atoms, 3×3×3 k-mesh): 12 min on 32 vCPUs (Intel Xeon).", "Our DFT code, r²SCAN DFPT Γ-point phonons with their ground state, 2 runs (16 atoms): 3.8 min (3×3×3 k-mesh) and 7.9 min (5×5×5 k-mesh) on 16 vCPUs.", "Our DFT code, PBE0 single point (16 atoms, 3×3×3 k-mesh): 42 s on 16 vCPUs (AMD EPYC).", "Our DFT code, PBE0 DFPT permittivity and Born charges with their ground state (16 atoms, 3×3×3 k-mesh): 2.2 min on 32 vCPUs (Intel Xeon).", "Together these used 11 vCPU-hours."]}}